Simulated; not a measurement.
{"formula": "Rb4Pr3NpS8", "space_group": "R-3m", "property": "relaxed structure and formation energy", "method": {"name": "r²SCAN+rVV10", "program": "our DFT code", "known_error": "On compounds of Pa to Cm in our tests, with or without rVV10, it missed over 50 measured formation enthalpies by 0.07 to 0.08 eV per atom and 147 volumes by 2.2% on average."}, "notes": ["A learned potential took the relaxation's first steps, and DFT finished it. No distortion of lower symmetry was looked for, except any that an order of spins or orbitals brings, so the crystal may be unstable against one.", "The values with spin–orbit coupling rest on a further run, with no atom moved and the spins started along c. All the others leave it out. With Pa to Cm we haven't tested the coupling's effect on the formation energy against measurement, and it can differ much between functionals and between programs.", "The hull is built from a list of measured and predicted phases of these elements, in the same method. Most of those were relaxed by a learned potential and then loosely by DFT, which in a few left the potential's cell as it was.", "A label such as Rb1 counts that element's sites, in the structure's order.", "The formation energy is relative to bcc Rb, double hcp Pr, α-Np and orthorhombic S₈.", "Our list of phases has no other structure of this formula, so none was compared.", "Pr is calculated as trivalent, with its 4f electrons held in the core, so their moment and levels are left out. Its PAW file is pslibrary's, regenerated with an added f projector that was set by agreement with VASP.", "Holding 4f in the core leaves false steps in formation energy from one lanthanide to the next. The energy above the hull mostly cancels these steps. A frozen 4f shell overstates the lanthanides' contraction. In our r²SCAN tests against measured cells, insulators' volumes were typically 2% too large with Pr or Nd and 1 to 2% too small with Dy to Tm, against 0.5% too large with Y, La or Lu.", "A partly filled 5f shell has several states in r²SCAN, and a calculation can end in one that is up to 0.1 eV per atom above the lowest, with another gap and another ranking of the magnetic orders.", "The moments on neptunium are the spins alone, without the orbital moment, which opposes the spin and is usually as large or larger. The real moments on neptunium, and their order, may be quite different, or they may vanish.", "Neptunium has no stable isotope, so this crystal is radioactive.", "In our tests on compounds of Th, Pa and U, spin–orbit coupling's change in the formation energy was up to 0.08 eV per atom more positive in VASP than in our DFT code.", "With spin–orbit coupling a gap in r²SCAN+rVV10 is usually too narrow, so it needn't be nearer the real one than the gap without.", "Its values with spin–orbit coupling are our DFT code's without it, plus the changes that VASP finds in r²SCAN, since our DFT code can't add it with our PAW files that hold 4f electrons in the core.", "r²SCAN+rVV10 can choose the wrong magnetic order, or give one to a crystal that really has none."], "caution": "Some of these results are doubtful; see the notes after them.", "values": {"formation_energy_eV_per_atom": -2.07, "energy_above_hull_meV_per_atom": 0, "band_gap_eV": 0.9, "density_g_per_cm3": 4.45, "volume_Å3_per_atom": 29.33, "magnetic_order_without_4f_moments": "ferromagnetic", "kind_of_order_is_decided_in_this_method": false, "net_moment_without_4f_moments_μB_per_formula_unit": 4.0, "formation_energy_with_spin_orbit_eV_per_atom": -2.049, "band_gap_with_spin_orbit_eV": 0.7, "dimensions_of_bonding": 3, "is_polar": false, "nearest_neighbours_Å": {"Np–S": 2.85, "Pr–S": 2.88, "Rb–S": 3.33}, "neighbours": {"Rb1": "6 S at 3.36 Å [RbS₆ octahedron, angles 79 to 101°]", "Rb2": "6 S at 3.33 Å [RbS₆ octahedron, angles 77 to 103°]", "Pr": "6 S at 2.88 Å [PrS₆ octahedron, angles 85 to 95°]", "Np": "6 S at 2.85 Å [NpS₆ octahedron, angles 86 to 94°]", "S1": "3 Pr at 2.88 Å and 3 Rb at 3.33 Å", "S2": "1 Np at 2.85 Å, 2 Pr at 2.88 Å and 3 Rb (2 at 3.33 and 1 at 3.36 Å)"}, "lowest_mixture_of_other_formulas": [{"formula": "RbPrS2", "space_group": "R-3m", "share_of_atoms": 0.75, "formation_energy_eV_per_atom": -2.118, "structure_is_from": "the Materials Project"}, {"formula": "RbNpS2", "space_group": "R-3m", "share_of_atoms": 0.25, "formation_energy_eV_per_atom": -1.922, "structure_is_from": "Alexandria"}], "energy_above_that_mixture_meV_per_atom": -1}, "structure": {"cell": {"a": 8.431, "c": 22.87}, "sites": [["Rb", "3a", 0, 0, 0], ["Rb", "9e", 0.5, 0, 0], ["Pr", "9d", 0.5, 0, 0.5], ["Np", "3b", 0, 0, 0.5], ["S", "6c", 0, 0, 0.2342], ["S", "18h", 0.1648, 0.8352, 0.5665]], "relaxed_in": "r²SCAN+rVV10", "before_relaxation": {"source": "a calculated one from the Alexandria database", "space_group": "R-3m", "cell": {"a": 8.472, "c": 23.119}, "sites": [["Rb", "3a", 0, 0, 0], ["Rb", "9e", 0.5, 0, 0], ["Pr", "9d", 0.5, 0, 0.5], ["Np", "3b", 0, 0, 0.5], ["S", "6c", 0, 0, 0.2333], ["S", "18h", 0.1635, 0.8365, 0.5652]]}}, "notes_on_the_results": {"notes": ["Through its 6 S, Pr shares edges with 4 Pr and 2 Np. Through its 6 S, Np shares edges with 6 Pr. That count leaves out Rb.", "The magnetic order is undecided, since the lowest states are too close to rank with confidence.", "The gap depends on the order: in r²SCAN+rVV10 and on the same k-points, another state, with opposed spins and no net moment, has a gap that is 0.08 eV wider.", "Whether the band gap is direct is left open, since the calculated cell is nearly 4 copies of a smaller one, whose bands it folds together. r²SCAN puts the filled 5f levels of neptunium too high and the empty ones too low, so the real gap may be much wider than r²SCAN's.", "In VASP's r²SCAN, the gap with spin–orbit coupling is 0.70 eV, against 0.90 eV without it. Its band edges weren't searched for again with spin–orbit coupling, so its gap with that may be too wide."]}, "run_times": {"relaxation_and_ground_state": ["The learned potential PET-OMat, first guess at the structure, which DFT may not use (16 atoms): 10 s on 4 vCPUs (AMD EPYC).", "Our DFT code, r²SCAN+rVV10 single point, 3 runs (16 atoms, spin-polarised): from 26 s (3×3×3 k-mesh, light settings) to 54 s (25 k-points) on 4 vCPUs (AMD EPYC), summing to 1.8 min.", "Our DFT code, r²SCAN+rVV10 single point, 9 runs (spin-polarised): from 17 s (16 atoms, 4×4×4 k-mesh, light settings) to 4.3 min (64 atoms, 16 k-points, light settings) on 16 vCPUs, summing to 9.7 min.", "Our DFT code, r²SCAN+rVV10 relaxation (16 atoms, 50 k-points, spin-polarised, 6 steps): 64 s on 16 vCPUs (AMD EPYC).", "Our DFT code, r²SCAN+rVV10 single point with band energies, 2 runs (16 atoms, 98 k-points, spin-polarised): 28 s (bands at 3 k-points) and 38 s (bands at 50 k-points) on 16 vCPUs (AMD EPYC)."]}}